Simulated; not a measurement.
{"formula": "AmVSiO5", "space_group": "P-1", "property": "effective masses", "method": {"name": "r²SCAN+U without spin–orbit coupling or phonons, as the bare bands' conductivity masses, averaged over each edge's carriers at 300 K", "program": "The DFT code and BoltzTraP2 26.3.1"}, "notes": ["A carrier's mass is the harmonic mean over directions.", "The distance to the next band is the least at one k-point, among the states within 0.1 eV of the edge.", "The moments are held in their order, which a real crystal may have lost at 300 K. Another order, even of nearly the same energy, can halve or double a heavy mass.", "Values are capped at 50 mₑ. A heavier mass is only rough, and the interpolation's noise can make it far too light.", "These masses can depend strongly on the U, and with the same U two codes differed by a quarter in one of our tests. Real carriers in such a crystal may hop as small polarons, which are left out.", "In reality an actinide's 5f bands are much changed by spin–orbit coupling and by correlation, which are left out, so the figures for any edge that is made of them are only a rough guide.", "The remaining notes are on the crystal's structure and ground state.", "Nearly all the compounds of Am from which the hull is built are copies of like elements' compounds, so a missing competing phase is likelier than usual.", "A partly filled 5f shell has several states in r²SCAN, and a calculation can end in one that is up to 0.1 eV per atom above the lowest, with another gap and another ranking of the magnetic orders. In our tests against measurement, r²SCAN bound trivalent americium too weakly, by about 0.8 eV for each Am atom, and tetravalent by 0.4. So it can make americium divalent where it really isn't.", "The ground state's moments on americium are the spins alone, without the orbital moments that spin–orbit coupling brings. In trivalent americium, the usual kind, the orbital moment cancels the spin, so americium may really have no moment.", "r²SCAN puts the filled 5f levels of americium too high and the empty ones too low, so the real gap may be much wider than r²SCAN's, as it was by 1.5 to 2 eV in our tests of three dioxides.", "r²SCAN+U can choose the wrong magnetic order, or give one to a crystal that really has none."], "caution": "Some of these results are doubtful; see the notes after them.", "values": {"electron_mass_mₑ": 12, "electron_masses_by_direction_mₑ": {"at 18° from c": 5.5, "at 17° from a": 18, "at 18° from the normal to the ac plane": "over 50"}, "electron_density_of_states_mass_mₑ": 12, "effective_density_of_conduction_states_at_300_K_per_cm3": 1e+21, "distance_to_the_next_conduction_band_of_its_spin_eV": 0.01, "hole_mass_mₑ": 44, "hole_masses_by_direction_mₑ": {"at 22° from [10−1]": 21, "at 19° from [1−11]": "over 50", "at 23° from the normal to the bc plane": "over 50"}, "hole_density_of_states_mass_mₑ": 19, "effective_density_of_valence_states_at_300_K_per_cm3": 2.1e+21, "distance_to_the_next_valence_band_of_its_spin_eV": 0.02}, "structure": {"cell": {"a": 5.521, "b": 5.597, "c": 6.996, "alpha": 105.05, "beta": 101.88, "gamma": 106.81}, "sites": [["Am", "2i", 0.3408, 0.6877, 0.2349], ["V", "1a", 0, 0, 0], ["V", "1b", 0, 0, 0.5], ["Si", "2i", 0.3143, 0.673, 0.7429], ["O", "2i", 0.0649, 0.9123, 0.2406], ["O", "2i", 0.0925, 0.6687, 0.8655], ["O", "2i", 0.2684, 0.3757, 0.5934], ["O", "2i", 0.3112, 0.8668, 0.6033], ["O", "2i", 0.3987, 0.2393, 0.081]], "relaxed_in": "r²SCAN+U (U = 1 eV on V)", "starting_structure": "a guess, made by putting other elements into another crystal's structure, with its cell estimated from like compounds, by learned potentials and a fit to DFT's volumes"}, "ground_state": {"method": "r²SCAN+U", "program": "dft", "energy_above_hull_meV_per_atom": 0, "magnetic_order": "antiferromagnetic"}, "notes_on_the_results": {"notes": ["Electrons: 5.51 mₑ at 18° from c, 17.6 at 17° from a and 110 at 18° from the normal to the ac plane, with a harmonic mean of 12.1. Their density-of-states mass, with all bands and valleys, is 12.0 mₑ. At the edge's own wavevector, the next band of its spin lies 0.10 eV higher. Among the states within 0.1 eV of the edge, that vertical distance falls to about 0.01 eV.", "Holes: 20.7 mₑ at 22° from [10−1], 62 at 19° from [1−11] and 300 at 23° from the normal to the bc plane, with a harmonic mean of 44.3. Their density-of-states mass, with all bands and valleys, is 19.2 mₑ. At the edge's own wavevector, the next band of its spin lies 0.11 eV lower. Among the states within 0.1 eV of the edge, that vertical distance falls to about 0.02 eV.", "The gap of these bands, 0.56 eV, is well under HSE06's, 2.06, so their edges may be other states than the real ones, or have other shapes.", "The real crystal may be a metal, without these band edges.", "The magnetic cell is twice as large as the crystal's primitive cell. That folds the bands, so the next band can be the same one, brought from another wavevector.", "The remaining notes are on the crystal's structure and ground state.", "The crystal's relaxation began in space group C2/c with 16 atoms in the primitive cell, and didn't keep that symmetry."], "on_the_method": {"known_error": "We have no test on magnets or on bands as narrow as its electrons' and holes', whose masses depend strongly on the functional and the U, and whose real carriers often hop as small polarons."}}, "run_times": {"this_property": ["r²SCAN+U single point with band energies, 5 runs (32 atoms, 120 k-points, spin-polarised): from 68 s (bands at 85 k-points) to 7.8 min (bands at 320 k-points) on 16 vCPUs, summing to 21 min.", "BoltzTraP2, band interpolation and Boltzmann transport (32 atoms, 26 bands, 353 irreducible k-points): 10 s on 4 vCPUs (AMD EPYC).", "Together these used 5.6 vCPU-hours."]}}